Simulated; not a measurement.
{"material": "amorphous Sc₀.₅Tb₀.₅O₁.₀₉N₀.₂₇ on InP", "family": "amorphous insulators on silicon, germanium and other cubic channels", "design": {"channel": "InP", "host": "Tb", "guest": "Sc", "share": 0.5, "nitrogen": 0.2}, "what": "one periodic stack of amorphous Sc₀.₅Tb₀.₅O₁.₀₉N₀.₂₇ and InP(001), with two interfaces", "formula": "In48Sc30Tb30N18O75P40", "method": "A stack is periodic, with two abrupt interfaces on InP(001), and has no native oxide, interlayer, hydrogen or fixed charge. Both of the channel's faces end in In. The insulator has just enough extra anions to take the electrons of the faces' cut bonds. The insulator was melted and quenched between the faces by the learned potential PET-MAD, with every mass set to 25 u, under restraints that keep the channel whole, its back bonds free of anions, the anions apart and the film unpolarised. Then r²SCAN relaxed it for up to about eight steps at one k-point, with the channel's inner planes held, and lined up the two sides by the potentials at their atoms. The insulator's edges are medians over 6 cells of the glass alone, which PET-MAD quenched and r²SCAN relaxed. They are from PBE0 with 1/ε∞ of exact exchange, in one snapshot of PET-MAD's zero-point and 300 K vibrations. The channel's edges are HSE06's at r²SCAN's lattice, with the valence edge raised as spin–orbit coupling raises r²SCAN's. The code is our DFT code, but for the channel's lattice and spin–orbit shift and the glass's ε∞, which are VASP's.", "check_against_measurements": {"summary": "This method failed its check, against internal photoemission from one group on 12 channels and photoemission from seven groups on silicon. Between channels, a change in the insulator's conduction edge over the channel's valence edge was 0.68 eV off (root mean square), where 0.5 was allowed and predicting no change gives 0.70. A change of insulator was 0.69 eV off for electrons, against 0.64, and 0.87 for holes, against 0.92. Without silica, both were about twice as far off as predicting no change. Against internal photoemission, the conduction edges of insulators other than silica lay 0.5 eV too low on silicon, on average, and 0.5 eV too high on germanium. Barriers for holes were 0.7 eV too high on average, and Al₂O₃'s and HfO₂'s on silicon 0.9 to 2.3 eV too high. Nine of the alloy channels weren't compared, SiGe among them. The channel's gap, which the barrier for electrons subtracts, is unchecked, as are the density, the permittivity and the bonds.", "properties": {}}, "known_limit": "Where our DFT code holds a lanthanide's 4f shell in the core, it uses pslibrary's PAW files with an added f projector. That projector was set by agreement with VASP, so a repeat in VASP isn't wholly independent.", "caveats": ["The potential feels no long-range field, and it sets where the ions near the interface end up, and so the interface's dipole. Melting eight pairs again in r²SCAN moved their mean barriers by up to 0.7 eV, and the standard errors leave that out.", "A stack has a gap if r²SCAN gives it over 0.3 eV at its one k-point. The others are averaged in, and the mean is unsound if they are the majority.", "The learned potential treated Tb as Y. DFT has Tb with its 4f shell in the core, so the edges leave out any 4f levels.", "By our own rule, a cell is partly crystallised if its cations' strongest Bragg peak is over half a perfect crystal's. Glassy ones have 0.15 to 0.4 of it, and some lie between.", "The hybrid's gaps of these glasses can miss those of real films by about 2 eV either way. Silica's is 9.9 eV against a measured 8.9 (Afanas'ev and Stesmans, 2000)."], "this_stack": {"electron_barrier_ev": 1.737, "hole_barrier_ev": 1.007, "r2scan_gap_at_one_k_point_ev": 1.591}, "mean_of_all_stacks": {"electron_barrier_ev": 1.985, "hole_barrier_ev": 0.758, "percent_with_a_gap": 90.0}, "partly_crystallised": false, "strongest_bragg_peak_of_the_cations": 0.443, "mean_atom_of_the_channel_faces": {"bonds_to_insulator_anions": 2.188, "bonds_to_insulator_cations": 0.312, "bonds_along_the_face": 0.0, "share_with_under_four_bonds": 0.0}, "largest_force_left_ev_angstrom": 0.07, "quench_ps": 13.8, "structure_from_learned_potential": {"lattice_angstrom": [[11.81, 0.0, 0.0], [0.0, 11.81, 0.0], [0.0, 0.0, 32.152]], "sites_fractional": [["In", 0.0287, 0.0094, 0.466], ["In", 0.2516, 0.2567, 0.4575], ["In", 0.0045, 0.487, 0.474], ["In", 0.2766, 0.7665, 0.4608], ["In", 0.4959, 0.9963, 0.464], ["In", 0.7819, 0.2803, 0.4459], ["In", 0.5233, 0.5026, 0.4749], ["In", 0.7827, 0.7857, 0.4637], ["P", 0.1254, 0.388, 0.4155], ["P", 0.3818, 0.1282, 0.4146], ["P", 0.1323, 0.8739, 0.4158], ["P", 0.393, 0.6213, 0.42], ["P", 0.6224, 0.386, 0.4137], ["P", 0.8933, 0.1237, 0.4142], ["P", 0.6315, 0.88, 0.4173], ["P", 0.8866, 0.6286, 0.421], ["In", 0.0078, 0.2569, 0.367], ["In", 0.2532, 0.0031, 0.3684], ["In", 0.0024, 0.75, 0.3693], ["In", 0.2581, 0.5077, 0.3696], ["In", 0.5028, 0.2522, 0.3674], ["In", 0.7533, 0.0039, 0.3689], ["In", 0.5059, 0.7527, 0.3698], ["In", 0.7577, 0.5116, 0.3692], ["P", 0.125, 0.125, 0.3214], ["P", 0.375, 0.375, 0.3214], ["P", 0.125, 0.625, 0.3214], ["P", 0.375, 0.875, 0.3214], ["P", 0.625, 0.125, 0.3214], ["P", 0.875, 0.375, 0.3214], ["P", 0.625, 0.625, 0.3214], ["P", 0.875, 0.875, 0.3214], ["In", 0.0, 0.0, 0.2755], ["In", 0.25, 0.25, 0.2755], ["In", 0.0, 0.5, 0.2755], ["In", 0.25, 0.75, 0.2755], ["In", 0.5, 0.0, 0.2755], ["In", 0.75, 0.25, 0.2755], ["In", 0.5, 0.5, 0.2755], ["In", 0.75, 0.75, 0.2755], ["P", 0.125, 0.375, 0.2296], ["P", 0.375, 0.125, 0.2296], ["P", 0.125, 0.875, 0.2296], ["P", 0.375, 0.625, 0.2296], ["P", 0.625, 0.375, 0.2296], ["P", 0.875, 0.125, 0.2296], ["P", 0.625, 0.875, 0.2296], ["P", 0.875, 0.625, 0.2296], ["In", 0.0, 0.25, 0.1837], ["In", 0.25, 0.0, 0.1837], ["In", 0.0, 0.75, 0.1837], ["In", 0.25, 0.5, 0.1837], ["In", 0.5, 0.25, 0.1837], ["In", 0.75, 0.0, 0.1837], ["In", 0.5, 0.75, 0.1837], ["In", 0.75, 0.5, 0.1837], ["P", 0.125, 0.125, 0.1377], ["P", 0.375, 0.375, 0.1377], ["P", 0.125, 0.625, 0.1377], ["P", 0.375, 0.875, 0.1377], ["P", 0.625, 0.125, 0.1377], ["P", 0.875, 0.375, 0.1377], ["P", 0.625, 0.625, 0.1377], ["P", 0.875, 0.875, 0.1377], ["In", 0.0027, 0.9987, 0.0917], ["In", 0.2512, 0.2489, 0.0931], ["In", 0.9965, 0.4966, 0.0894], ["In", 0.2557, 0.7466, 0.0931], ["In", 0.5018, 0.0028, 0.0909], ["In", 0.7491, 0.2514, 0.0882], ["In", 0.4977, 0.5011, 0.0895], ["In", 0.7549, 0.7432, 0.0912], ["P", 0.1274, 0.3649, 0.0444], ["P", 0.3758, 0.1334, 0.0457], ["P", 0.1307, 0.8694, 0.0475], ["P", 0.3746, 0.6308, 0.0426], ["P", 0.6076, 0.3708, 0.0367], ["P", 0.8928, 0.1306, 0.041], ["P", 0.6248, 0.8685, 0.0477], ["P", 0.8655, 0.6139, 0.0412], ["In", 0.0533, 0.2201, 0.9906], ["In", 0.2698, 0.9832, 0.0039], ["In", 0.0292, 0.7219, 0.0047], ["In", 0.2265, 0.5166, 0.0008], ["In", 0.4422, 0.284, 0.9891], ["In", 0.7736, 0.9761, 0.0082], ["In", 0.4946, 0.7603, 0.9932], ["In", 0.693, 0.5249, 0.9909], ["O", 0.2098, 0.8862, 0.786], ["O", 0.7367, 0.5979, 0.5916], ["Sc", 0.9056, 0.6553, 0.7401], ["O", 0.8729, 0.9229, 0.4899], ["Sc", 0.7586, 0.8257, 0.6978], ["O", 0.4986, 0.7631, 0.8347], ["Tb", 0.9679, 0.451, 0.8183], ["Sc", 0.891, 0.9978, 0.5468], ["O", 0.6767, 0.0812, 0.9695], ["O", 0.5114, 0.0561, 0.6204], ["O", 0.9066, 0.6439, 0.9074], ["Tb", 0.5855, 0.5644, 0.7046], ["O", 0.2471, 0.7448, 0.8641], ["O", 0.8552, 0.9358, 0.6675], ["N", 0.9796, 0.2769, 0.9352], ["O", 0.8568, 0.3876, 0.4908], ["O", 0.6382, 0.2273, 0.5765], ["Tb", 0.0251, 0.1878, 0.7724], ["Tb", 0.4127, 0.0794, 0.8091], ["O", 0.3487, 0.8038, 0.6042], ["Sc", 0.8393, 0.9782, 0.769], ["O", 0.7637, 0.8404, 0.9029], ["Tb", 0.4989, 0.2801, 0.526], ["O", 0.8446, 0.1379, 0.8317], ["O", 0.7451, 0.8976, 0.8193], ["Sc", 0.076, 0.4059, 0.7181], ["N", 0.6476, 0.6837, 0.9644], ["O", 0.5921, 0.1185, 0.4988], ["O", 0.396, 0.9305, 0.6784], ["Sc", 0.6026, 0.8409, 0.7845], ["Tb", 0.099, 0.6853, 0.8966], ["O", 0.8844, 0.1203, 0.7347], ["Tb", 0.0579, 0.1882, 0.6561], ["N", 0.6333, 0.4372, 0.5266], ["Tb", 0.8317, 0.5068, 0.6426], ["O", 0.9029, 0.8583, 0.9774], ["N", 0.0955, 0.5919, 0.9647], ["N", 0.4034, 0.2439, 0.6664], ["O", 0.6928, 0.4116, 0.6768], ["N", 0.4151, 0.6573, 0.6908], ["O", 0.3045, 0.9689, 0.8659], ["Sc", 0.4982, 0.8849, 0.6261], ["Tb", 0.2534, 0.0011, 0.5291], ["Tb", 0.0844, 0.9027, 0.734], ["Sc", 0.7821, 0.2918, 0.5463], ["O", 0.6988, 0.287, 0.7676], ["O", 0.5468, 0.8894, 0.5609], ["Sc", 0.5214, 0.0351, 0.9473], ["Sc", 0.3374, 0.8009, 0.816], ["O", 0.6063, 0.4019, 0.835], ["Sc", 0.4277, 0.7735, 0.5462], ["O", 0.0667, 0.2803, 0.8333], ["O", 0.9368, 0.0787, 0.6117], ["Tb", 0.0556, 0.7528, 0.5546], ["Sc", 0.9696, 0.191, 0.8758], ["O", 0.7367, 0.9978, 0.5754], ["N", 0.1393, 0.2342, 0.719], ["O", 0.8963, 0.1658, 0.531], ["Sc", 0.294, 0.3937, 0.6295], ["Sc", 0.2368, 0.9012, 0.6427], ["O", 0.8427, 0.3831, 0.8599], ["Tb", 0.7144, 0.7915, 0.5786], ["Tb", 0.57, 0.31, 0.6354], ["O", 0.421, 0.6968, 0.9257], ["Tb", 0.4986, 0.0911, 0.6966], ["O", 0.3476, 0.4268, 0.9656], ["O", 0.7333, 0.701, 0.5179], ["N", 0.4277, 0.1797, 0.9359], ["Sc", 0.5746, 0.5476, 0.575], ["Tb", 0.3445, 0.1593, 0.6058], ["O", 0.5618, 0.4354, 0.9223], ["O", 0.9721, 0.5901, 0.5301], ["N", 0.2442, 0.5476, 0.6041], ["O", 0.2087, 0.4372, 0.7739], ["O", 0.0898, 0.5006, 0.8707], ["Sc", 0.422, 0.5246, 0.9211], ["O", 0.2431, 0.4489, 0.6899], ["Tb", 0.2301, 0.3903, 0.838], ["Tb", 0.0147, 0.9572, 0.9302], ["O", 0.4119, 0.3337, 0.5836], ["N", 0.155, 0.1357, 0.4932], ["Tb", 0.0663, 0.2317, 0.5418], ["Sc", 0.8026, 0.5386, 0.5355], ["Sc", 0.3079, 0.282, 0.7193], ["Sc", 0.3656, 0.7977, 0.7225], ["Sc", 0.7014, 0.4753, 0.8856], ["O", 0.4488, 0.6025, 0.5321], ["O", 0.0403, 0.5804, 0.7146], ["O", 0.2146, 0.6881, 0.5174], ["Sc", 0.731, 0.265, 0.8298], ["O", 0.9015, 0.8416, 0.5813], ["O", 0.4025, 0.1178, 0.5435], ["N", 0.9081, 0.8267, 0.741], ["N", 0.4025, 0.9103, 0.9675], ["O", 0.1098, 0.8002, 0.6195], ["O", 0.5599, 0.1767, 0.8263], ["O", 0.9073, 0.617, 0.8008], ["Sc", 0.9849, 0.9247, 0.6309], ["O", 0.0897, 0.0668, 0.8786], ["O", 0.3468, 0.6808, 0.7738], ["N", 0.6791, 0.6287, 0.8607], ["O", 0.6731, 0.1636, 0.6727], ["O", 0.7896, 0.4343, 0.9458], ["N", 0.4234, 0.1844, 0.753], ["O", 0.1509, 0.0802, 0.9652], ["N", 0.1607, 0.2847, 0.6068], ["Sc", 0.3269, 0.5397, 0.7395], ["Sc", 0.8094, 0.7377, 0.9467], ["O", 0.0725, 0.9327, 0.531], ["Sc", 0.7509, 0.0385, 0.6368], ["O", 0.159, 0.8348, 0.9368], ["O", 0.2322, 0.018, 0.5975], ["O", 0.9919, 0.5921, 0.6253], ["Sc", 0.1165, 0.9365, 0.8359], ["O", 0.947, 0.3605, 0.7594], ["O", 0.6852, 0.2213, 0.8925], ["Tb", 0.8365, 0.7375, 0.8467], ["Tb", 0.9712, 0.4647, 0.9282], ["Tb", 0.047, 0.459, 0.5855], ["N", 0.866, 0.402, 0.5807], ["O", 0.1187, 0.4077, 0.522], ["O", 0.6847, 0.9324, 0.7386], ["Tb", 0.1384, 0.6411, 0.6598], ["O", 0.873, 0.0759, 0.9158], ["O", 0.6594, 0.8749, 0.6459], ["O", 0.9523, 0.3497, 0.6729], ["O", 0.5078, 0.4959, 0.631], ["O", 0.0189, 0.0031, 0.7901], ["O", 0.373, 0.3825, 0.49], ["O", 0.4475, 0.9131, 0.7739], ["O", 0.326, 0.2247, 0.8518], ["N", 0.4787, 0.4639, 0.7529], ["Tb", 0.7326, 0.0195, 0.8753], ["Tb", 0.4996, 0.2876, 0.881], ["O", 0.3843, 0.467, 0.8653], ["O", 0.7768, 0.6464, 0.6943], ["O", 0.5628, 0.9603, 0.8949], ["Sc", 0.3144, 0.836, 0.914], ["Sc", 0.5363, 0.3092, 0.7765], ["Tb", 0.7996, 0.2764, 0.7123], ["Tb", 0.5848, 0.7652, 0.8953], ["Tb", 0.2799, 0.5163, 0.5325], ["Sc", 0.5809, 0.0578, 0.5582], ["O", 0.103, 0.9936, 0.6724], ["O", 0.6141, 0.6865, 0.7604], ["O", 0.538, 0.7065, 0.5988], ["O", 0.2074, 0.7927, 0.6979], ["Sc", 0.3987, 0.6371, 0.6291], ["N", 0.3782, 0.8809, 0.4965], ["Tb", 0.2626, 0.12, 0.9033], ["Tb", 0.5364, 0.5812, 0.8121], ["Tb", 0.7843, 0.2306, 0.9475], ["O", 0.0066, 0.8388, 0.8686]]}, "structure_after_r2scan": {"lattice_angstrom": [[11.81, 0.0, 0.0], [0.0, 11.81, 0.0], [0.0, 0.0, 32.152]], "sites_fractional": [["In", 0.0258, 0.9933, 0.4626], ["In", 0.2336, 0.2498, 0.4585], ["In", 0.9979, 0.4814, 0.4729], ["In", 0.2678, 0.7564, 0.4601], ["In", 0.4851, 0.9881, 0.4609], ["In", 0.789, 0.2516, 0.4571], ["In", 0.5181, 0.4938, 0.4728], ["In", 0.777, 0.7794, 0.4609], ["P", 0.1196, 0.386, 0.4147], ["P", 0.3724, 0.1275, 0.4148], ["P", 0.1326, 0.8656, 0.4123], ["P", 0.3916, 0.6161, 0.4188], ["P", 0.6315, 0.3677, 0.418], ["P", 0.8952, 0.1164, 0.4121], ["P", 0.6269, 0.8776, 0.4157], ["P", 0.8847, 0.6256, 0.4196], ["In", 0.0038, 0.2547, 0.3669], ["In", 0.2514, 0.0009, 0.3679], ["In", 0.9982, 0.7461, 0.3682], ["In", 0.2562, 0.5045, 0.3697], ["In", 0.5022, 0.2514, 0.3693], ["In", 0.7513, 0.0026, 0.3686], ["In", 0.5025, 0.7495, 0.3694], ["In", 0.7527, 0.5029, 0.3713], ["P", 0.125, 0.125, 0.3214], ["P", 0.375, 0.375, 0.3214], ["P", 0.125, 0.625, 0.3214], ["P", 0.375, 0.875, 0.3214], ["P", 0.625, 0.125, 0.3214], ["P", 0.875, 0.375, 0.3214], ["P", 0.625, 0.625, 0.3214], ["P", 0.875, 0.875, 0.3214], ["In", 0.0, 0.0, 0.2755], ["In", 0.25, 0.25, 0.2755], ["In", 0.0, 0.5, 0.2755], ["In", 0.25, 0.75, 0.2755], ["In", 0.5, 0.0, 0.2755], ["In", 0.75, 0.25, 0.2755], ["In", 0.5, 0.5, 0.2755], ["In", 0.75, 0.75, 0.2755], ["P", 0.125, 0.375, 0.2296], ["P", 0.375, 0.125, 0.2296], ["P", 0.125, 0.875, 0.2296], ["P", 0.375, 0.625, 0.2296], ["P", 0.625, 0.375, 0.2296], ["P", 0.875, 0.125, 0.2296], ["P", 0.625, 0.875, 0.2296], ["P", 0.875, 0.625, 0.2296], ["In", 0.0, 0.25, 0.1837], ["In", 0.25, 0.0, 0.1837], ["In", 0.0, 0.75, 0.1837], ["In", 0.25, 0.5, 0.1837], ["In", 0.5, 0.25, 0.1837], ["In", 0.75, 0.0, 0.1837], ["In", 0.5, 0.75, 0.1837], ["In", 0.75, 0.5, 0.1837], ["P", 0.125, 0.125, 0.1377], ["P", 0.375, 0.375, 0.1377], ["P", 0.125, 0.625, 0.1377], ["P", 0.375, 0.875, 0.1377], ["P", 0.625, 0.125, 0.1377], ["P", 0.875, 0.375, 0.1377], ["P", 0.625, 0.625, 0.1377], ["P", 0.875, 0.875, 0.1377], ["In", 0.9996, 0.0012, 0.0917], ["In", 0.2482, 0.2515, 0.0926], ["In", 0.9919, 0.4997, 0.0888], ["In", 0.2518, 0.7498, 0.0927], ["In", 0.4973, 0.0068, 0.091], ["In", 0.7456, 0.2541, 0.0879], ["In", 0.4941, 0.5036, 0.0891], ["In", 0.752, 0.7458, 0.0909], ["P", 0.1221, 0.3676, 0.0438], ["P", 0.3702, 0.1339, 0.0446], ["P", 0.1244, 0.871, 0.0468], ["P", 0.3684, 0.6327, 0.0416], ["P", 0.6002, 0.3724, 0.0358], ["P", 0.8864, 0.1316, 0.0408], ["P", 0.6194, 0.8718, 0.048], ["P", 0.8575, 0.6151, 0.04], ["In", 0.0423, 0.224, 0.9904], ["In", 0.2603, 0.9859, 0.0022], ["In", 0.0193, 0.7261, 0.0035], ["In", 0.2162, 0.5213, 0.9997], ["In", 0.4318, 0.2884, 0.9884], ["In", 0.7638, 0.9811, 0.0071], ["In", 0.4868, 0.7687, 0.9945], ["In", 0.6789, 0.5281, 0.9892], ["O", 0.2063, 0.9131, 0.7835], ["O", 0.7219, 0.5946, 0.59], ["Sc", 0.8895, 0.6631, 0.7373], ["O", 0.8628, 0.9226, 0.4848], ["Sc", 0.7558, 0.8352, 0.6908], ["O", 0.4823, 0.7731, 0.8318], ["Tb", 0.9602, 0.461, 0.8158], ["Sc", 0.8592, 0.0013, 0.5403], ["O", 0.6642, 0.0838, 0.9682], ["O", 0.5082, 0.0436, 0.6201], ["O", 0.8906, 0.6497, 0.9067], ["Tb", 0.5666, 0.5648, 0.7052], ["O", 0.2124, 0.7768, 0.8575], ["O", 0.8311, 0.9624, 0.6556], ["N", 0.9712, 0.281, 0.9346], ["O", 0.8455, 0.3981, 0.49], ["O", 0.6147, 0.2211, 0.5788], ["Tb", 0.0056, 0.1863, 0.7755], ["Tb", 0.3981, 0.0811, 0.8097], ["O", 0.3272, 0.795, 0.602], ["Sc", 0.8277, 0.9738, 0.7663], ["O", 0.7463, 0.8477, 0.9025], ["Tb", 0.4837, 0.274, 0.5242], ["O", 0.8366, 0.1493, 0.8303], ["O", 0.7309, 0.8994, 0.8164], ["Sc", 0.0574, 0.4047, 0.7191], ["N", 0.6287, 0.6862, 0.9618], ["O", 0.5781, 0.1109, 0.497], ["O", 0.3759, 0.9263, 0.6747], ["Sc", 0.5891, 0.8398, 0.7809], ["Tb", 0.0836, 0.6925, 0.8959], ["O", 0.8705, 0.1171, 0.7342], ["Tb", 0.0416, 0.1913, 0.6567], ["N", 0.6241, 0.4269, 0.5274], ["Tb", 0.8206, 0.5076, 0.6434], ["O", 0.8889, 0.8606, 0.9763], ["N", 0.0853, 0.5961, 0.9632], ["N", 0.3841, 0.2379, 0.6647], ["O", 0.6756, 0.4131, 0.6771], ["N", 0.3932, 0.6553, 0.69], ["O", 0.2973, 0.9818, 0.8678], ["Sc", 0.4776, 0.8734, 0.6233], ["Tb", 0.2427, 0.9927, 0.5263], ["Tb", 0.0742, 0.9213, 0.7303], ["Sc", 0.7507, 0.2976, 0.5488], ["O", 0.6819, 0.2929, 0.767], ["O", 0.5282, 0.8798, 0.5586], ["Sc", 0.5087, 0.041, 0.9458], ["Sc", 0.3227, 0.8107, 0.8121], ["O", 0.5942, 0.4079, 0.8345], ["Sc", 0.4056, 0.7581, 0.5433], ["O", 0.0559, 0.2862, 0.8342], ["O", 0.9658, 0.0772, 0.5859], ["Tb", 0.0489, 0.743, 0.5524], ["Sc", 0.9579, 0.1962, 0.8757], ["O", 0.7166, 0.9977, 0.5727], ["N", 0.1216, 0.2299, 0.7198], ["O", 0.8508, 0.1757, 0.5188], ["Sc", 0.2761, 0.3943, 0.6304], ["Sc", 0.2181, 0.8999, 0.6397], ["O", 0.8315, 0.3948, 0.858], ["Tb", 0.6994, 0.7858, 0.5758], ["Tb", 0.5532, 0.3066, 0.6381], ["O", 0.3965, 0.7012, 0.9183], ["Tb", 0.4756, 0.0824, 0.6988], ["O", 0.3354, 0.4298, 0.9638], ["O", 0.7245, 0.6945, 0.5148], ["N", 0.4148, 0.1855, 0.9352], ["Sc", 0.5611, 0.5406, 0.5751], ["Tb", 0.3184, 0.1644, 0.6031], ["O", 0.5511, 0.4409, 0.9219], ["O", 0.9639, 0.5827, 0.5287], ["N", 0.2254, 0.5455, 0.6054], ["O", 0.1705, 0.4534, 0.775], ["O", 0.0794, 0.5087, 0.8698], ["Sc", 0.411, 0.5308, 0.9208], ["O", 0.2259, 0.442, 0.6917], ["Tb", 0.2163, 0.3978, 0.8374], ["Tb", 0.0007, 0.9624, 0.93], ["O", 0.379, 0.3414, 0.5772], ["N", 0.1345, 0.1297, 0.4937], ["Tb", 0.035, 0.2175, 0.543], ["Sc", 0.7929, 0.5357, 0.5331], ["Sc", 0.2915, 0.2796, 0.718], ["Sc", 0.3459, 0.7992, 0.7201], ["Sc", 0.6898, 0.4823, 0.885], ["O", 0.4431, 0.5898, 0.5292], ["O", 0.0109, 0.5744, 0.7096], ["O", 0.2222, 0.676, 0.5184], ["Sc", 0.7207, 0.2752, 0.8287], ["O", 0.8875, 0.8458, 0.5735], ["O", 0.391, 0.1141, 0.5432], ["N", 0.9009, 0.8347, 0.732], ["N", 0.3937, 0.9119, 0.9654], ["O", 0.0875, 0.8037, 0.6175], ["O", 0.5464, 0.1824, 0.8254], ["O", 0.8946, 0.6282, 0.7983], ["Sc", 0.9679, 0.9355, 0.6214], ["O", 0.0757, 0.069, 0.8764], ["O", 0.3226, 0.6864, 0.7722], ["N", 0.6608, 0.6357, 0.8603], ["O", 0.6451, 0.1638, 0.6754], ["O", 0.778, 0.4399, 0.9444], ["N", 0.4064, 0.1865, 0.7529], ["O", 0.1396, 0.0837, 0.9643], ["N", 0.1453, 0.2833, 0.6074], ["Sc", 0.3035, 0.5415, 0.7395], ["Sc", 0.7922, 0.7428, 0.9458], ["O", 0.0836, 0.8963, 0.5178], ["Sc", 0.6896, 0.0347, 0.6341], ["O", 0.147, 0.84, 0.9371], ["O", 0.2213, 0.0123, 0.594], ["O", 0.9752, 0.5962, 0.6203], ["Sc", 0.1046, 0.9339, 0.8361], ["O", 0.9283, 0.3568, 0.7598], ["O", 0.6752, 0.2285, 0.8909], ["Tb", 0.8205, 0.7422, 0.8464], ["Tb", 0.9609, 0.47, 0.9272], ["Tb", 0.0329, 0.4546, 0.5835], ["N", 0.8508, 0.3962, 0.5819], ["O", 0.1073, 0.3971, 0.521], ["O", 0.6748, 0.926, 0.7339], ["Tb", 0.1162, 0.6452, 0.658], ["O", 0.8593, 0.0836, 0.9151], ["O", 0.6396, 0.8633, 0.6425], ["O", 0.9349, 0.3484, 0.673], ["O", 0.4836, 0.489, 0.6301], ["O", 0.9977, 0.9956, 0.7905], ["O", 0.363, 0.3743, 0.4862], ["O", 0.4379, 0.9176, 0.7679], ["O", 0.3142, 0.2326, 0.8504], ["N", 0.4527, 0.463, 0.7534], ["Tb", 0.7204, 0.0261, 0.8731], ["Tb", 0.4873, 0.2937, 0.8802], ["O", 0.3739, 0.4757, 0.8641], ["O", 0.7613, 0.6544, 0.6922], ["O", 0.549, 0.9719, 0.8922], ["Sc", 0.2996, 0.845, 0.9122], ["Sc", 0.5193, 0.3107, 0.7768], ["Tb", 0.7828, 0.2735, 0.7124], ["Tb", 0.5655, 0.775, 0.8939], ["Tb", 0.2754, 0.4933, 0.5338], ["Sc", 0.556, 0.0482, 0.5549], ["O", 0.083, 0.9998, 0.6662], ["O", 0.5943, 0.6812, 0.7603], ["O", 0.5177, 0.6983, 0.5965], ["O", 0.1865, 0.7975, 0.6964], ["Sc", 0.3788, 0.6315, 0.6283], ["N", 0.3717, 0.8732, 0.4937], ["Tb", 0.2466, 0.1308, 0.9026], ["Tb", 0.5146, 0.5829, 0.8134], ["Tb", 0.7713, 0.2357, 0.9473], ["O", 0.9864, 0.8457, 0.8703]]}, "definitions": "The barrier for holes is the channel's valence edge less the insulator's, and that for electrons is the insulator's conduction edge less the channel's. By our own rule, the glass's valence edge passes over one filled level for every 20 anions, which in oxides usually puts it 0.2 to 0.7 eV under the highest, and with nitrogen can put it further. Its conduction edge passes over up to as many empty levels that are spread over fewer than ten atoms.", "run_times": ["r²SCAN and HSE06 on the channel's crystal in our DFT code (8 atoms): 28 s on 16 vCPUs (AMD EPYC).", "melt, quench and vibrations of the glass with PET-MAD, 6 runs (104 atoms): 1,867 to 4,102 s each on 4 vCPUs (AMD EPYC).", "r²SCAN relaxation of the glass in our DFT code, 6 runs (104 atoms): 170 to 653 s each on 16 vCPUs (AMD EPYC, Intel Xeon).", "levels of the glass in our DFT code, once with HSE06 and twice with dielectric-dependent PBE0, 6 runs (104 atoms): 413 to 1,219 s each on 16 vCPUs (Intel Xeon).", "melt and quench of the insulator on the channel with PET-MAD, 10 runs (241 atoms): 643 to 1,554 s each on 16 vCPUs (AMD EPYC, Intel Xeon).", "r²SCAN relaxation of the stack in our DFT code, 10 runs (241 atoms): 414 to 930 s each on 16 vCPUs (Intel Xeon)."]}